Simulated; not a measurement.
{"formula": "CuAg3Au4", "space_group": "I4/mmm", "property": "relaxed structure and formation energy", "method": {"name": "r²SCAN", "program": "dft", "known_error": "On alloys and other crystals with few anions or none in our tests, it missed measured formation enthalpies by 0.05 eV per atom and volumes by 1.5% on average. Its competing phases and elements may have used any of our builds. Put on one zero, their energies agreed within 0.13 meV per atom in nine of ten, but about one magnetic run in fifty ended in another state."}, "notes": ["A learned potential took the relaxation's first steps, and DFT finished it. No distortion of lower symmetry was looked for, except any that an order of spins or orbitals brings, so the crystal may be unstable against one.", "The values with spin–orbit coupling rest on a further run, with no atom moved. All the others leave it out.", "The hull is built from a list of measured and predicted phases of these elements, in the same method. Most of those were relaxed by a learned potential and then loosely by DFT, which in a few left the potential's cell as it was.", "In our tests the cohesive energies of 22 transition metals missed by 0.4 eV per atom on average, and a compound carries its elements' errors in proportion.", "The states at the Fermi level are averaged over about 0.1 eV.", "A label such as Ag1 counts that element's sites, in the structure's order.", "The formation energy is relative to fcc Cu, fcc Ag and fcc Au.", "Our list of phases has no other structure of this formula, so none was compared."], "values": {"formation_energy_eV_per_atom": -0.051, "energy_above_hull_meV_per_atom": 23, "cohesive_energy_eV_per_atom": 3.33, "band_gap_eV": 0.0, "states_at_fermi_level_per_eV_per_atom": 0.26, "unenhanced_sommerfeld_coefficient_mJ_per_K2_per_mol_of_atoms": 0.61, "density_g_per_cm3": 14.61, "volume_Å3_per_atom": 16.69, "magnetic_order": "none", "formation_energy_with_spin_orbit_eV_per_atom": -0.055, "band_gap_with_spin_orbit_eV": 0.0, "states_at_fermi_level_with_spin_orbit_per_eV_per_atom": 0.26, "dimensions_of_bonding": 3, "is_polar": false, "nearest_neighbours_Å": {"Ag–Au": 2.81, "Cu–Au": 2.81, "Ag–Ag": 2.87}, "neighbours": {"Cu": "8 Au at 2.81 Å and 4 Ag at 2.87 Å [cuboctahedron]", "Ag1": "8 Au at 2.81 Å and 4 Cu at 2.87 Å [cuboctahedron]", "Ag2": "4 Ag at 2.87 Å and 8 Au at 2.92 Å [cuboctahedron]", "Au": "2 Cu at 2.81 Å, 6 Ag (2 at 2.81 and 4 at 2.92 Å) and 4 Au at 2.87 Å [cuboctahedron]"}, "lowest_mixture_of_other_formulas": [{"formula": "AgAu", "space_group": "P4/mmm", "share_of_atoms": 0.5, "formation_energy_eV_per_atom": -0.079, "structure_is_by_analogy": true}, {"formula": "CuAgAu2", "space_group": "P4/mmm", "share_of_atoms": 0.5, "formation_energy_eV_per_atom": -0.069, "structure_is_from": "Alexandria"}], "energy_above_that_mixture_meV_per_atom": 23}, "structure": {"cell": {"a": 4.06, "c": 16.197}, "sites": [["Cu", "2a", 0, 0, 0], ["Ag", "2b", 0, 0, 0.5], ["Ag", "4e", 0, 0, 0.2502], ["Au", "8g", 0, 0.5, 0.1202]], "relaxed_in": "r²SCAN", "before_relaxation": {"source": "a calculated one from the Alexandria database", "space_group": "I4/mmm", "cell": {"a": 4.173, "c": 15.944}, "sites": [["Cu", "2a", 0, 0, 0], ["Ag", "2b", 0, 0, 0.5], ["Ag", "4e", 0, 0, 0.2502], ["Au", "8g", 0, 0.5, 0.1201]]}}, "notes_on_the_results": {"notes": ["No lower state came from starting with parallel spins."]}, "run_times": {"relaxation_and_ground_state": ["The learned potential PET-MAD, first guess at the structure, which DFT may not use (8 atoms): 13 s on 4 vCPUs (AMD EPYC).", "r²SCAN single point, 5 runs (8 atoms): from 7 s (243 k-points, light settings) to 16 s (675 k-points) on 4 vCPUs (AMD EPYC), summing to 54 s.", "r²SCAN relaxation (8 atoms, 400 k-points, 7 steps): 10 s on 16 vCPUs (AMD EPYC).", "r²SCAN single point with band energies (8 atoms, 400 k-points, bands at 157 k-points): 23 s on 4 vCPUs (AMD EPYC).", "r²SCAN single point with density of states (8 atoms, 147 k-points, 1,176-point k-mesh for the density of states): 18 s on 4 vCPUs (AMD EPYC).", "r²SCAN+SOC single point with density of states (8 atoms, 147 k-points, 1,176-point k-mesh for the density of states): 18 s on 16 vCPUs (Intel Xeon).", "Together these used 15 vCPU-minutes."]}}